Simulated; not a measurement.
{"title": "CF₄ breaking the last Si–O back bond of (*O)SiF₃, on amorphous SiO₂ with 4.1 F per nm² (after 2 HF), at site 1", "sort": "cleavage of the last back bond", "process": "chemical etching, by neutral molecules or atoms in a vacuum, with no ions, light or solvent", "equation": "(*O)SiF₃ + CF₄(g) → *OCF₃ + SiF₄(g)", "notation": "A star marks an atom that is bound to the rest of the solid, a dot a dangling bond, and (g) one molecule or atom in the gas.", "surface": "amorphous SiO₂ with 4.1 F per nm². The surface had already been through (*O)₃SiF + HF(g) → (*O)₂SiF₂ + *OH. Then came (*O)₂SiF₂ + HF(g) → (*O)SiF₃ + *OH. Each earlier step gave the lowest such product that a search found, whatever its barrier. The values are those of this slab's site 1 alone, and a glass's other sites can differ widely, even with the same formula.", "molecules": ["CF₄, carbon tetrafluoride"], "series": [{"series": "A molecule breaks one of a surface atom's bonds (the proton's relay: none; the surface: amorphous SiO₂ with 4.1 F per nm²; the site: 1; the bond: to *O (a back bond); the atom's end groups: F₃; the atom's bonds to the solid: 1; the earlier steps: 2 × HF)", "what_changes": "the etchant", "here": "CF₄"}, {"series": "A molecule breaks one of a surface atom's bonds (the etchant: CF₄; the proton's relay: none; the atom's end groups: F₃; the atom's bonds to the solid: 1; the earlier steps: 2 × HF; the kind of bond: one to the solid)", "what_changes": "the surface and its site", "here": "amorphous SiO₂ with 4.1 F per nm²; site 1; (*O)SiF₃; bond to *O (a back bond)"}, {"series": "A molecule breaks one of a surface atom's bonds (the etchant: CF₄; the proton's relay: none; the surface: amorphous SiO₂ with 4.1 F per nm²; the site: 1; the atom's end groups at first: F; the kind of bond: one to the solid; the earlier steps' gas: HF)", "what_changes": "the number of earlier steps on that atom", "here": "2, (*O)SiF₃, bond to *O (a back bond)"}], "method": {"slab": "The slab was cut from a glass that the learned potential PET-MAD-S 1.6 quenched from the melt, and that r²SCAN+rVV10 relaxed to zero stress. Its lower part is held, and the cut bonds there are capped with H or OH. That potential chose which silanols to condense, and annealed the top, and r²SCAN+rVV10 then chose among several forms. F took the place of every silanol's OH, and one Si bears two. For this record DFT relaxed all but the 34 held atoms of the slab's 99 (Si₂₉H₈O₅₄F₈), in a periodic cell of 12.05 by 12.04 Å at 91° (1.45 nm²) that is 27.5 Å high. The cell's sides and the held atoms' places were set beforehand, with our DFT code, another plane-wave PAW code.", "dft": "Plane-wave PAW DFT in VASP 6.6.1, with a cutoff of 500 eV, the Γ point alone, Gaussian smearing of 0.01 eV and a dipole correction. Each gas is one molecule in a box, at the same cutoff. The PAW datasets are VASP's C_GW_new, F_GW_new, H_GW, O_GW_new and Si, whose projectors are applied in real space on slabs. Structures were converged on r²SCAN+rVV10's own forces, to 0.03 eV/Å unless a doubt says otherwise, by our optimiser, in which a learned potential only chooses the next point. Each energy is then a single point from a fresh start, with its total moment held at a whole number. Where a closed shell on a slab had orbitals that polarise easily, or a narrow gap, a start with opposed moments was tried too, and a triplet if that won, if the gap was narrow or, in r²SCAN+rVV10, if one atom had filled and empty levels close together. A molecule with a small gap was tried at other total moments. Other methods began from r²SCAN+rVV10's moments, and on a slab kept an open shell's total. The lowest state is given, and that search can miss a lower one. The values in HSE06-D3(BJ), rev-vdW-DF2 and RPBE are such single points on r²SCAN+rVV10's structures, and not those methods' own minima or saddles. RPBE has no dispersion term, so can put a state that dispersion binds, as it does a large adsorbed molecule, far too high. Short launches in RPBE start each run, seed its spins, and print the charges of r²SCAN+rVV10's orbitals, which they then hold still. Their energies and forces, of which VASP can warn, aren't used. HSE06's exact exchange is on VASP's coarser grid (PRECFOCK = Fast), which by an estimate puts about 1% of such cases off by 0.02 to 0.05 eV, or over 10% of a small value.", "search": "Paths were searched with the potential PET-MAD (PET-MAD-S 1.6, learned from r²SCAN without spin), with D3(BJ) added. From 1 choice of reacting atoms it relaxed 104 poses with the bonds half made, tried to climb from 10 of them to saddles, and drove the bonds from 10 other starts, and found 10 paths, repeats included. 4 of the lowest paths were then tried in DFT. The record gives one that runs downhill from the gas if there is one, and otherwise the lowest, preferring those without side reactions. Each saddle has a negative curvature in DFT, and was followed down on both sides. A lower path, or another reaction altogether, may exist. Any barrier between the gas and the path's start wasn't searched for in DFT. Beside those counts, a second search from 27 new starts, with another learned potential, offered DFT one further path. The lowest product was also sought by a second search, from new starts.", "clusters": "A value “on a cluster” is the slab's in HSE06-D3(BJ), plus the named method's less HSE06-D3(BJ)'s on CH3F7OSi2, which is cut from each structure around the reacting atoms, with H on its 3 cut bonds. A gas is its own cluster. Those runs are PySCF's, all-electron and scalar-relativistic (X2C), with density fitting and no counterpoise correction. The functionals are in x2c-TZVPPall with added diffuse functions, and the VV10 and rVV10 terms are evaluated on densities that were converged without them. CCSD(T) is on restricted Hartree–Fock orbitals in x2c-TZVPPall, with a frozen core, and without the empty natural orbitals that MP2 and HSE06 hardly fill. MP2 adds those orbitals and the step to x2c-QZVPPall with diffuse functions, without extrapolating. Whatever the cluster leaves out, such as most of a molecule's binding by dispersion, stays the hybrid's. As a test of the cut, the change from r²SCAN+rVV10 to HSE06-D3(BJ) in the barrier differs by 0.02 eV between cluster and slab, or 1% of that value. In six steps of deposition, ωB97M-V's values on a cluster lay a mean 0.07 eV (6%) from its values on the whole slab in our DFT code, mostly binding more, and 0.19 eV (25%) for one adsorption.", "zero_point_terms": "They are harmonic, from the vibrations of 11 atoms at and around the reacting bonds, with all the others held. DFT's are from central differences of 0.03 Å, which soften the turning of an X–H, so that a free H₂'s or HF's reads up to about 200i cm⁻¹. "}, "known_errors": ["Where 17 saddles from the same search were set against experiments, mostly for small molecules on silicon and metals, r²SCAN+rVV10's energy from the gas was off by 0.38 eV on average (70% of their mean size), and too low in 16. Against seven measured activation energies of eliminations from silanes, halodisilanes and germanes in the gas, r²SCAN+rVV10 with zero-point terms was off by 0.18 eV on average (8%), and missed our mark on the changes between like reactions (0.28 eV off, or about 100% of their mean size). On those molecules ωB97M-V (7%) and CCSD(T) (5%) met our marks. The highest step of one atom's removal didn't predict the measured activation energies of eight whole etches of Si and SiO₂, and missed our mark. Three of those, all by halogens or their atoms, had a stage for which no path to a stable product was found, and the other five were off by 0.8 eV on average (about 80%). These checks, and any counts of repeated searches, are from calculations in our DFT code, another code. The quickest 26 of 28 steps that were searched afresh in both codes had the same sort of outcome, though in one a search found only a part of the path. Their r²SCAN+rVV10 barriers and other energies differed by a mean 0.018 eV (under 2%), and by at most 0.05 eV but for two reaction energies (0.13 and 0.28 eV), whose searches probably found different products. The other 2 weren't compared.", "In a random 44 steps with a whole barrier, a harder search from another seed moved that by a mean 0.04 eV (3%), and lowered no highest saddle by over 0.05 eV, but in two it found only a barrier 0.3 or 0.5 eV (5 or 48%) higher. Of eight with a partial or stray path, it lowered one by 1.05 eV (75% of those barriers' mean). Of 11 with no barrier, it gave a saddle in one. ", "Energies are electronic ones, extrapolated to no smearing, with no zero-point, thermal or entropy terms and no spin–orbit coupling. They hold for this slab and coverage, and the slab's size wasn't varied for this case.", "A surface that earlier steps prepared may not be in its lowest form. "], "doubts": ["Some of these results are doubtful; see the notes after them."], "reacting_bonds": {"mechanism_searched": "The reacting Si atom gains F, and the O atom from which it parts gains CF₃.", "site_and_mechanism": "directly", "bonds_to_form": ["Si74–F101", "O63–C100"], "bonds_to_break": ["F101–C100", "Si74–O63"]}, "outcome": "One saddle was found on the path.", "values": [{"quantity": "barrier", "definition": "The energy of the saddle less that of the adsorbed complex. The path itself starts 0.06 eV above the latter, and no barrier between those two was calculated.", "eV": {"r²SCAN+rVV10": 3.48, "CCSD(T) on a cluster": 3.88, "HSE06-D3(BJ)": 3.83, "rev-vdW-DF2": 3.46, "RPBE": 4.2, "ωB97M-V on a cluster": 3.69}, "agreement": "The slab's 3 methods with dispersion span 0.37 eV, or 11% of r²SCAN+rVV10's value.", "zero_point_term_to_add_eV": {"r²SCAN+rVV10": 0.0}}, {"quantity": "saddle's energy from the gas", "definition": "The energy of the saddle less that of the reactants apart. It's negative where the saddle lies below the gas's level.", "eV": {"r²SCAN+rVV10": 3.23, "CCSD(T) on a cluster": 3.76, "HSE06-D3(BJ)": 3.72, "rev-vdW-DF2": 3.32, "RPBE": 4.46, "ωB97M-V on a cluster": 3.58}, "agreement": "The slab's 3 methods with dispersion agree on the sign, and span 0.49 eV, or 15% of r²SCAN+rVV10's value. RPBE, without dispersion, has the same sign as r²SCAN+rVV10.", "zero_point_term_to_add_eV": {"r²SCAN+rVV10": 0.02}}, {"quantity": "reverse barrier", "definition": "The energy of the saddle less that of the path's end.", "eV": {"r²SCAN+rVV10": 3.76, "CCSD(T) on a cluster": 4.09, "HSE06-D3(BJ)": 3.99, "rev-vdW-DF2": 3.75, "RPBE": 4.24, "ωB97M-V on a cluster": 3.89}, "agreement": "The slab's 3 methods with dispersion span 0.24 eV, or 6% of r²SCAN+rVV10's value.", "zero_point_term_to_add_eV": {"r²SCAN+rVV10": 0.01}}, {"quantity": "largest rise", "definition": "Each method's own largest rise from one state to a later one, between the reactants and the products, among the states that it calculated. In r²SCAN+rVV10 it's from the adsorbed complex to the saddle.", "eV": {"r²SCAN+rVV10": 3.48, "CCSD(T) on a cluster": 3.88, "HSE06-D3(BJ)": 3.83, "rev-vdW-DF2": 3.46, "RPBE": 4.46, "ωB97M-V on a cluster": 3.69}, "agreement": "The slab's 3 methods with dispersion span 0.37 eV, or 11% of r²SCAN+rVV10's value.", "zero_point_term_to_add_eV": {"r²SCAN+rVV10": 0.0}}, {"quantity": "adsorption energy", "definition": "The energy of the adsorbed complex less that of the reactants apart. It's negative where the gas binds, before it reacts. Only places near the reacting sites were searched.", "eV": {"r²SCAN+rVV10": -0.25, "CCSD(T) on a cluster": -0.11, "HSE06-D3(BJ)": -0.11, "rev-vdW-DF2": -0.14, "RPBE": 0.26, "ωB97M-V on a cluster": -0.11}, "agreement": "The slab's 3 methods with dispersion agree on the sign, and span 0.14 eV, or 56% of r²SCAN+rVV10's value. RPBE, without dispersion, has the opposite sign to r²SCAN+rVV10.", "zero_point_term_to_add_eV": {"r²SCAN+rVV10": 0.02}}, {"quantity": "reaction energy", "definition": "The energy of the products apart less that of the reactants apart. It's negative where the step releases energy. The surface after was relaxed from this path's end, and may not be in its lowest form.", "eV": {"r²SCAN+rVV10": -0.08, "CCSD(T) on a cluster": 0.02, "HSE06-D3(BJ)": 0.08, "rev-vdW-DF2": -0.12, "RPBE": -0.14, "ωB97M-V on a cluster": 0.04}, "agreement": "The slab's 3 methods with dispersion disagree on the sign, and span 0.20 eV. RPBE, without dispersion, has the same sign as r²SCAN+rVV10. ωB97M-V on a cluster has the opposite sign to r²SCAN+rVV10.", "zero_point_term_to_add_eV": {"r²SCAN+rVV10": -0.01}}, {"quantity": "reaction energy before anything leaves", "definition": "The energy of the path's end less that of the reactants apart.", "eV": {"r²SCAN+rVV10": -0.53, "CCSD(T) on a cluster": -0.33, "HSE06-D3(BJ)": -0.27, "rev-vdW-DF2": -0.43, "RPBE": 0.22, "ωB97M-V on a cluster": -0.31}, "agreement": "The slab's 3 methods with dispersion agree on the sign, and span 0.26 eV, or 49% of r²SCAN+rVV10's value. RPBE, without dispersion, has the opposite sign to r²SCAN+rVV10.", "zero_point_term_to_add_eV": {"r²SCAN+rVV10": 0.01}}, {"quantity": "desorption energy of what leaves", "definition": "The energy of the products apart less that of the path's end. It includes the surface's relaxation afterwards, and no barrier to it was searched for.", "eV": {"r²SCAN+rVV10": 0.45, "CCSD(T) on a cluster": 0.35, "HSE06-D3(BJ)": 0.35, "rev-vdW-DF2": 0.31, "RPBE": -0.36, "ωB97M-V on a cluster": 0.35}, "agreement": "The slab's 3 methods with dispersion agree on the sign, and span 0.14 eV, or 31% of r²SCAN+rVV10's value. RPBE, without dispersion, has the opposite sign to r²SCAN+rVV10.", "zero_point_term_to_add_eV": {"r²SCAN+rVV10": -0.02}}], "rate_constants": {"about": "log₁₀ of rates in s⁻¹ over one saddle at one site, by harmonic transition-state theory. Each takes its method's energies, and r²SCAN+rVV10's quantum vibrations of the atoms that the zero-point terms cover, with those under 50 cm⁻¹ raised to that. The spread is that of the methods with dispersion. It isn't the whole error, since tunnelling, other paths, anharmonic motion and the other atoms' entropy are left out. None is given where a barrier is too low for the theory, or from a molecule that the method binds by under 3kT. They haven't been checked against measurements, and aren't rates of growth or etching.", "tables": [{"of": "From the gas over the saddle. It's for a free site and an ideal gas at 1 Torr, and holds while adsorbed molecules mostly desorb again. None is given where they would mostly fill the site.", "rates": [{"celsius": 25, "log10_per_second": {"r²SCAN+rVV10": -54.9, "CCSD(T) on a cluster": -63.9, "HSE06-D3(BJ)": -63.2, "rev-vdW-DF2": -56.4, "RPBE": -75.6, "ωB97M-V on a cluster": -60.7}, "spread_in_decades": 9.0}, {"celsius": 250, "log10_per_second": {"r²SCAN+rVV10": -31.0, "CCSD(T) on a cluster": -36.1, "HSE06-D3(BJ)": -35.7, "rev-vdW-DF2": -31.9, "RPBE": -42.8, "ωB97M-V on a cluster": -34.3}, "spread_in_decades": 5.1}, {"celsius": 600, "log10_per_second": {"r²SCAN+rVV10": -18.1, "CCSD(T) on a cluster": -21.2, "HSE06-D3(BJ)": -20.9, "rev-vdW-DF2": -18.6, "RPBE": -25.2, "ωB97M-V on a cluster": -20.1}, "spread_in_decades": 3.1}]}, {"of": "From the adsorbed complex over the saddle. The molecule can desorb instead, so this doesn't rank gases by how readily they react.", "rates": [{"celsius": 25, "log10_per_second": {"r²SCAN+rVV10": -48.2, "CCSD(T) on a cluster": -54.9, "HSE06-D3(BJ)": -54.1, "rev-vdW-DF2": -47.9, "RPBE": null, "ωB97M-V on a cluster": -51.7}, "spread_in_decades": 7.0}, {"celsius": 250, "log10_per_second": {"r²SCAN+rVV10": -22.9, "CCSD(T) on a cluster": null, "HSE06-D3(BJ)": null, "rev-vdW-DF2": null, "RPBE": null, "ωB97M-V on a cluster": null}}, {"celsius": 600, "log10_per_second": {"r²SCAN+rVV10": -9.5, "CCSD(T) on a cluster": null, "HSE06-D3(BJ)": null, "rev-vdW-DF2": null, "RPBE": null, "ωB97M-V on a cluster": null}}]}, {"of": "Backwards from the path's end over the saddle. The molecule can desorb instead, so this doesn't rank gases by how readily they react.", "rates": [{"celsius": 25, "log10_per_second": {"r²SCAN+rVV10": -52.9, "CCSD(T) on a cluster": -58.6, "HSE06-D3(BJ)": -56.8, "rev-vdW-DF2": -52.8, "RPBE": null, "ωB97M-V on a cluster": -55.1}, "spread_in_decades": 5.8}, {"celsius": 250, "log10_per_second": {"r²SCAN+rVV10": -25.6, "CCSD(T) on a cluster": -28.8, "HSE06-D3(BJ)": -27.9, "rev-vdW-DF2": -25.6, "RPBE": null, "ωB97M-V on a cluster": -26.9}, "spread_in_decades": 3.2}, {"celsius": 600, "log10_per_second": {"r²SCAN+rVV10": -11.1, "CCSD(T) on a cluster": -13.0, "HSE06-D3(BJ)": -12.4, "rev-vdW-DF2": -11.1, "RPBE": null, "ωB97M-V on a cluster": -11.8}, "spread_in_decades": 1.9}]}]}, "notes": ["A separate search over sites and conformers found no product of this equation alone that lies more than 0.05 eV below this path's."], "states": {"about": "All of these are r²SCAN+rVV10's, unless a key names another method. An atom's number is its place in the cell, and a bonded neighbour is any atom within about 1.3 times the sum of the covalent radii, which at a saddle can be a mere contact. Energies count from the surface before the step, with any arriving gas far away. An imaginary wavenumber is from DFT's curvature along a direction that the optimiser's model gave, so its size is roughly a lower limit. Stiff vibrations are the harmonic ones above 1300 cm⁻¹, of the atoms around the reacting bonds alone. A slab's gap and edges are those of the whole thin slab at its k-points, surface states and underside included, so they aren't the material's own. Where a molecule has no bound empty level, its LUMO is a state of its box. The dipole is the whole cell's, and is positive where its positive end is on top. Bader's charges are from VASP's smooth valence density, in basins that critic2 found, and in tests lay up to 0.23 e from those of our DFT code (about 6% of Si's, and 10% of H's). ", "in_order": [{"state": "the surface before the step", "is": "a minimum", "lengths_Å": {"Si74–O63": 1.6}, "bonded_neighbours_Å": {"O63": "Si74 1.60, Si48 1.61", "Si74": "F98 1.56, F96 1.57, F94 1.57, O63 1.60"}, "bader_charges_e": {"O63": -1.62, "Si74": 3.29}, "gap_eV": {"r²SCAN+rVV10": 6.56, "HSE06-D3(BJ)": 7.69}, "band_edges_from_the_vacuum_eV": {"r²SCAN+rVV10": {"highest_filled": -8.7, "lowest_empty": -2.14}, "HSE06-D3(BJ)": {"highest_filled": -9.68, "lowest_empty": -1.98}}, "dipole_e_Å": -0.75, "angles_deg": {"Si74–O63–Si48": 144}}, {"state": "the arriving gas", "is": "a molecule of CF₄", "lengths_Å": {"F101–C100": 1.32}, "bonded_neighbours_Å": {"C100": "F103 1.32, F104 1.32, F101 1.32, F102 1.32", "F101": "C100 1.32"}, "bader_charges_e": {"C100": 2.64, "F101": -0.66}, "homo_lumo_gap_eV": {"r²SCAN+rVV10": 10.78, "HSE06-D3(BJ)": 11.86}}, {"state": "the adsorbed complex", "is": "a minimum off the path, the lowest that was found with the gas whole, which may lie at another site", "energy_eV": -0.25, "lengths_Å": {"F101–C100": 1.33, "F103–Si71": 3.25, "F102–H99": 2.47}, "bonded_neighbours_Å": {"Si71": "F91 1.58, O65 1.61, O78 1.62, O66 1.63", "H99": "O77 0.97", "C100": "F103 1.32, F104 1.32, F102 1.33, F101 1.33", "F101": "C100 1.33", "F102": "C100 1.33", "F103": "C100 1.32"}, "bader_charges_e": {"Si71": 3.25, "H99": 0.7, "C100": 2.63, "F101": -0.66, "F102": -0.66, "F103": -0.66, "sum over the atoms from the gas": -0.01}, "gap_eV": {"r²SCAN+rVV10": 6.56, "HSE06-D3(BJ)": 7.72}, "dipole_e_Å": -0.74}, {"state": "the path's start", "is": "a minimum", "energy_eV": -0.19, "lengths_Å": {"Si74–F101": 4.95, "O63–C100": 4.85, "F101–C100": 1.32, "Si74–O63": 1.6}}, {"state": "the saddle", "is": "a saddle", "energy_eV": 3.23, "lengths_Å": {"Si74–F101": 1.68, "O63–C100": 2.51, "F101–C100": 2.54, "Si74–O63": 1.71}, "angles_deg": {"C100–F101–Si74": 95, "O63–Si74–F101": 86, "F101–C100–O63": 55, "Si74–O63–C100": 95}, "stiff_vibrations_per_cm": [1584, 1625], "bonded_neighbours_Å": {"O63": "Si48 1.64, Si74 1.71", "Si74": "F96 1.59, F98 1.61, F101 1.68, F94 1.69, O63 1.71", "C100": "F103 1.24, F104 1.24, F102 1.25", "F101": "Si74 1.68"}, "bader_charges_e": {"O63": -1.57, "Si74": 3.3, "C100": 2.65, "F101": -0.84}, "gap_eV": {"r²SCAN+rVV10": 2.31, "HSE06-D3(BJ)": 3.62}, "dipole_e_Å": 0.27}, {"state": "the path's end", "is": "a minimum", "energy_eV": -0.53, "lengths_Å": {"Si74–F101": 1.56, "O63–C100": 1.34, "F101–C100": 5.72, "Si74–O63": 5.72}, "bonded_neighbours_Å": {"O63": "C100 1.34, Si48 1.64", "Si74": "F101 1.56, F94 1.56, F96 1.56, F98 1.57", "C100": "F104 1.32, F102 1.34, F103 1.36, O63 1.34", "F101": "Si74 1.56"}, "bader_charges_e": {"O63": -1.4, "Si74": 3.29, "C100": 2.54, "F101": -0.82}, "gap_eV": {"r²SCAN+rVV10": 6.6, "HSE06-D3(BJ)": 7.72}, "dipole_e_Å": -0.77}, {"state": "the surface after the step", "is": "a minimum", "lengths_Å": {"O63–C100": 1.34}, "bonded_neighbours_Å": {"O63": "C100 1.34, Si48 1.64", "C100": "F104 1.32, F102 1.34, F103 1.36, O63 1.34"}, "bader_charges_e": {"O63": -1.4, "C100": 2.55}, "gap_eV": {"r²SCAN+rVV10": 6.61, "HSE06-D3(BJ)": 7.73}, "band_edges_from_the_vacuum_eV": {"r²SCAN+rVV10": {"highest_filled": -8.74, "lowest_empty": -2.13}, "HSE06-D3(BJ)": {"highest_filled": -9.72, "lowest_empty": -1.99}}, "dipole_e_Å": -0.77}, {"state": "the leaving gas", "is": "a molecule of SiF₄", "lengths_Å": {"Si74–F101": 1.56}, "bonded_neighbours_Å": {"Si74": "F98 1.56, F96 1.56, F94 1.56, F101 1.56", "F101": "Si74 1.56"}, "bader_charges_e": {"Si74": 3.3, "F101": -0.82}, "homo_lumo_gap_eV": {"r²SCAN+rVV10": 10.5, "HSE06-D3(BJ)": 11.51}}]}, "structures": {"about": "Positions in Å of the reacting groups and the atoms that hold them, with the vacuum along +z. The minima and saddles are r²SCAN+rVV10's. The slab is periodic in its plane, so two bonded atoms may be printed a cell apart.", "the path's start": "Si48 7.52 2.56 11.96; O63 6.80 3.27 13.23; Si74 5.41 3.31 14.00; F94 4.50 2.10 13.57; F96 4.65 4.63 13.61; F98 5.59 3.32 15.55; C100 8.14 2.39 17.81; F101 7.47 3.29 18.50; F102 9.33 2.20 18.36; F103 7.47 1.25 17.79; F104 8.31 2.83 16.56", "the saddle": "Si48 7.41 2.52 12.04; O63 6.61 3.11 13.34; Si74 4.91 3.24 13.50; F94 4.72 2.09 12.29; F96 4.21 4.39 12.66; F98 4.03 2.30 14.47; C100 7.06 2.80 15.79; F101 5.22 4.25 14.81; F102 7.09 3.88 16.40; F103 6.08 2.06 15.95; F104 8.14 2.34 15.36", "the path's end": "Si48 7.53 2.55 11.94; O63 6.81 3.29 13.22; Si74 1.66 3.07 15.72; F94 2.59 1.87 15.32; F96 2.47 4.40 15.61; F98 0.46 3.13 14.72; C100 5.50 3.34 13.49; F101 1.15 2.88 17.17; F102 4.92 4.41 12.91; F103 4.85 2.24 13.02; F104 5.29 3.42 14.80"}, "notes_on_the_results": {"doubts": ["This is one patch of 1.5 nm² of one glass, whose sites differ from each other and from other patches'. It has strained small rings, and hollows about 5 Å deep. Its highest filled level lies at its back.", "Another proposed path, which might be lower, came to nothing in DFT. It reacted in another way first."]}, "run_times": ["search for the lowest product with the learned potential PET-MAD and D3(BJ), 3 runs (97 to 104 atoms): 414 to 794 s each on 16 vCPUs (AMD EPYC).", "relaxations with the learned potential PET-MAD and D3(BJ) (99 atoms): 539 s on 8 vCPUs (AMD EPYC).", "search for the step's paths with the learned potential PET-MAD and D3(BJ) (104 atoms): 1,954 s on 16 vCPUs (AMD EPYC).", "starts for a second search with the learned potential PET-MAD and D3(BJ) (104 atoms): 534 s on 8 vCPUs (Intel Xeon).", "searches for saddles and their ends with a learned potential, and not DFT (104 atoms): 174 s on one shared H100.", "single points on a second search's paths with the learned potential PET-MAD and D3(BJ) (104 atoms): 92 s on 4 vCPUs (AMD EPYC).", "first guesses at the step's saddles with the learned potential PET-MAD and D3(BJ) (104 atoms): 565 s on 16 vCPUs (AMD EPYC).", "relaxations with a learned potential, and not DFT (99 atoms): 85 s on one shared H100.", "checks of the proposed structures with the learned potential PET-MAD and D3(BJ) (104 atoms): 50 s on 8 vCPUs (AMD EPYC).", "single points of a molecule or a capped cluster in HSE06-D3(BJ), ωB97M-V, r²SCAN+rVV10, in a triple-zeta basis, in PySCF, 4 runs (5 to 9 atoms): 41 to 60 s each on 8 vCPUs (AMD EPYC, Intel Xeon).", "CCSD(T) of a molecule or a capped cluster in a triple-zeta basis, with MP2 in a quadruple-zeta one, in PySCF, 4 runs (5 to 9 atoms): 35 to 97 s each on 8 vCPUs (AMD EPYC, Intel Xeon).", "single points of a molecule or a capped cluster in HSE06-D3(BJ), ωB97M-V, r²SCAN+rVV10, in a triple-zeta basis, in PySCF, 3 runs (14 atoms): 73 to 104 s each on 16 vCPUs (AMD EPYC, Intel Xeon).", "CCSD(T) of a molecule or a capped cluster in a triple-zeta basis, with MP2 in a quadruple-zeta one, in PySCF, 3 runs (14 atoms): 894 to 1,849 s each on 16 vCPUs (AMD EPYC, Intel Xeon)."]}